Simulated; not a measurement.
{"formula": "CrPd9Ga2", "space_group": "P4/mmm", "property": "magnetic ground state among collinear orders", "method": {"name": "r²SCAN", "program": "dft", "known_error": "On metals of V to Ni other than oxides and halides in our tests, it told rightly whether a magnet has a net moment or is an antiferromagnet in 82 of 96, made strong magnets' net moments 14% too large on average, and gave moments to 13 of 22 that have no magnetic order. Its competing phases and elements may have used any of our builds. Put on one zero, their energies agreed within 0.13 meV per atom in nine of ten, but about one magnetic run in fifty ended in another state."}, "notes": ["The moments are spins alone, and a site's is that within a sphere whose radius is about 0.4 of its atom's shortest bond.", "r²SCAN puts the magnetic metals Cr, Fe and Co too low in energy beside many of their compounds, so one that has been made can seem unstable, most of all where that element is among its competing phases.", "Plain r²SCAN's moments in the antiferromagnetic metals that we tested were about right where the measured ones are large, but 1 to 2 μB too high where those are about 2 μB or less. Plain r²SCAN also gives moments, small or large, to many metals that have no magnetic order."], "caution": "Some of these results are doubtful; see the notes after them.", "values": {"magnetic_order": "antiferromagnetic", "kind_of_order_is_decided_in_this_method": true, "net_moment_μB_per_formula_unit": 0.0, "site_moments_μB": {"Cr": [3.29, -3.29]}, "list_of_orders": [{"order": "the ground state's order (spins opposed in all of the Cr–Cr pairs at 3.90 Å and none at 11.56 Å)", "energy_meV_per_magnetic_atom": -102}, {"order": "spins opposed in all of the Cr–Cr pairs at 3.90 Å and all at 11.56 Å", "energy_meV_per_magnetic_atom": -98}, {"order": "spins opposed in half of the Cr–Cr pairs at 3.90 Å and none at 11.56 Å", "energy_meV_per_magnetic_atom": -52}, {"order": "spins opposed in half of the Cr–Cr pairs at 3.90 Å and all at 11.56 Å", "energy_meV_per_magnetic_atom": -51}, {"order": "parallel spins", "energy_meV_per_magnetic_atom": 0}]}, "structure": {"cell": {"a": 3.903, "c": 11.554}, "sites": [["Cr", "1a", 0, 0, 0], ["Pd", "1c", 0.5, 0.5, 0], ["Pd", "2e", 0, 0.5, 0.5], ["Pd", "2h", 0.5, 0.5, 0.3329], ["Pd", "4i", 0, 0.5, 0.1671], ["Ga", "2g", 0, 0, 0.3366]], "relaxed_in": "r²SCAN", "starting_structure": "a calculated one from the Alexandria database"}, "ground_state": {"method": "r²SCAN", "program": "dft", "energy_above_hull_meV_per_atom": 35}, "notes_on_the_results": {"notes": ["By their coarse meshes of k-points, the list's energies can be several meV off.", "Spins are opposed in all of the Cr–Cr pairs at 3.90 Å and in none at 5.52 Å. The spins form alternating (110) layers, 2.8 Å apart.", "This is the lowest state found from six collinear starts. The list's distances and energies, per Cr, are from rougher runs with fewer k-points, on the structure relaxed from parallel spins. With the two compared states relaxed and with the full k-points, this state lies 102 meV per Cr below parallel spins. The list leaves out further states, from −3.7 up."]}}